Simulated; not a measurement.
{"formula": "TlInP2Se6", "space_group": "P-1", "property": "relaxed structure and ground state", "method": {"name": "PBE0", "program": "dft", "in_general": "The crystal is relaxed with density functional theory in a plane-wave PAW code, using PBE0, a hybrid functional with a quarter of exact exchange, with spin. DFT starts from a learned potential's guess (PET-MAD or PET-OMat) where that lies near the starting structure, and from the starting structure too where the guess goes far. A few collinear magnetic orders are tried wherever a moment survives, and the relaxation keeps the starting symmetry unless such an order lowers it. All this is at 0 K, for perfectly ordered crystals, without zero-point energy, spin–orbit coupling, a Hubbard U or long-range dispersion forces. Here r²SCAN relaxes each crystal first and searches its magnetic orders. PBE0 then relaxes it again on a coarser k-mesh, and its energy is corrected to the usual mesh by the change that r²SCAN shows between the two. In HSE06, where we tested it, that leaves an error of about 2 meV per atom in an insulator, and up to 20 in a metal. Where both functionals give a crystal no moments and a gap of over 0.15 eV, and r²SCAN shows that the coarser mesh displaces its structure, that is corrected in the same way.", "caveats": ["Here k is in the reciprocal axes of the conventional cell. PBE0 is meant for wide gaps. In our tests, those that it put under 5 eV were 0.5 eV too wide on average, though ZnO's and AgCl's were a little too narrow.", "Spin–orbit coupling, which is left out, may narrow this gap. In our tests on 202 insulators with thallium, pooled over methods from PBE and r²SCAN to hybrids and G₀W₀, it took 0.15 eV off the gap in the median, and up to 1.0."]}, "values": {"volume_Å3_per_atom": 30.13, "density_g_per_cm3": 4.71, "formation_energy_eV_per_atom": -0.368, "band_gap_eV": 3.05, "least_direct_gap_eV": 3.17, "magnetic_order": "none"}, "structure": {"cell": {"a": 6.531, "b": 8.22, "c": 12.261, "alpha": 103.41, "beta": 94.3, "gamma": 107.64}, "sites": [["Tl", "2i", 0.1755, 0.3017, 0.0341], ["In", "2i", 0.2908, 0.072, 0.5926], ["P", "2i", 0.1023, 0.6866, 0.2914], ["P", "2i", 0.1951, 0.9451, 0.2452], ["Se", "2i", 0.0154, 0.2532, 0.5419], ["Se", "2i", 0.1011, 0.9839, 0.7688], ["Se", "2i", 0.1483, 0.5092, 0.8359], ["Se", "2i", 0.3157, 0.9151, 0.0875], ["Se", "2i", 0.3968, 0.6146, 0.307], ["Se", "2i", 0.4472, 0.1337, 0.3895]], "relaxed_in": "PBE0", "starting_structure": "a measured one from the Crystallography Open Database", "before_relaxation": {"space_group": "P-1", "cell": {"a": 6.431, "b": 7.5, "c": 12.124, "alpha": 100.55, "beta": 93.74, "gamma": 113.45}, "sites": [["Tl", "2i", 0.1888, 0.3281, 0.0387], ["In", "2i", 0.2938, 0.0696, 0.5937], ["P", "2i", 0.066, 0.6531, 0.2967], ["P", "2i", 0.1999, 0.946, 0.2467], ["Se", "2i", 0.0563, 0.285, 0.5373], ["Se", "2i", 0.0946, 0.9807, 0.7765], ["Se", "2i", 0.2043, 0.5604, 0.8306], ["Se", "2i", 0.329, 0.9095, 0.0897], ["Se", "2i", 0.3573, 0.5744, 0.3171], ["Se", "2i", 0.4689, 0.1586, 0.39]]}}, "measured": ["Measured at 175 K: a = 6.431 Å, b = 7.500 Å, c = 12.124 Å, α = 100.55°, β = 93.74° and γ = 113.45° (McGuire et al., Chemistry of Materials, 2005; COD 4000513). The relaxed volume is 15.6% larger. In the measured cell, the relaxed fractional coordinates put the farthest atom 0.43 Å from its measured place."], "notes_on_the_results": {"notes": ["Relaxed TlInP₂Se₆: space group P-1, 20 atoms in the primitive cell, 30.13 Å³ per atom, 4.71 g/cm³", "Neighbours: Tl has 6 Se at 3.21 to 3.74 Å [1 more Se at 3.92 Å]. In has 6 Se at 2.70 to 2.86 Å [InSe₆ octahedron, angles 83 to 103°]. P1 and P2 have 3 Se at 2.13 to 2.24 Å and 1 P at 2.24 Å. Se1 and Se6 have 1 P at 2.23 to 2.24 Å and 2 In at 2.78 to 2.86 Å. Se2 and Se5 have 1 P at 2.19 Å, 1 In at 2.70 Å (P–Se–In 103°) and 1 Tl at 3.56 to 3.60 Å. Se3 has 1 P at 2.14 Å and 2 Tl at 3.28 and 3.30 Å. Se4 has 1 P at 2.13 Å and 2 Tl at 3.21 and 3.74 Å. The shortest Tl–P distance is 3.78 Å and In–In 3.96 Å.", "The strongest bonds, judged by their lengths, form layers, and the shortest contact between those is Se–Se at 3.53 Å.", "DFT ends in this structure both from the starting structure and from a learned potential's guess. Those two relaxations were in r²SCAN, from whose result PBE0 went on.", "Formation energy: −0.368 eV per atom, from hcp Tl (space group P6_3/mmc), tetragonal In (space group I4/mmm), black P (space group Cmce; measured enthalpies usually start from red P or else from white P, which lies higher) and trigonal Se (space group P3_121).", "Magnetism: no moments.", "r²SCAN had relaxed the crystal to 28.25 Å³ per atom.", "Band gap (PBE0): 3.05 eV, indirect, from a point near k = (0.41, −0.06, 0.33) to a point near k = (0, 0.07, −0.33). The least direct gap is 3.17 eV, at a point near k = (0, 0.07, −0.33). Spin–orbit coupling, which is left out, may narrow this gap. In our tests on 202 insulators with thallium, pooled over methods from PBE and r²SCAN to hybrids and G₀W₀, it took 0.15 eV off the gap in the median, and up to 1.0. On this structure r²SCAN's gap is 1.93 eV, and its least direct gap is 2.06 eV. Here k is in the reciprocal axes of the conventional cell. PBE0 is meant for wide gaps. In our tests, those that it put under 5 eV were 0.5 eV too wide on average, though ZnO's and AgCl's were a little too narrow."]}, "run_times": {"this_calculation": ["r²SCAN single point, 3 runs (20 atoms): from 12 s (18 k-points, spin-polarised) to 17 s (80 k-points) on 16 vCPUs (AMD EPYC), summing to 46 s.", "r²SCAN single point (20 atoms, 12 k-points): 17 s on 4 vCPUs (AMD EPYC).", "r²SCAN relaxation, 3 runs (20 atoms): from 23 s (18 k-points, 8 steps) to 44 s (84 k-points, 2 steps) on 16 vCPUs, summing to 91 s.", "PBE0 relaxation, 2 runs (20 atoms): 42 s (12 k-points, 2 steps) and 3.5 min (18 k-points, 10 steps) on 32 vCPUs (AMD EPYC).", "r²SCAN single point with band energies, 3 runs (20 atoms, 18 k-points): from 8 s (bands at 30 k-points) to 21 s (bands at 110 k-points) on 16 vCPUs (AMD EPYC), summing to 44 s.", "PBE0 single point with band energies (20 atoms, 18 k-points, bands at 8 k-points): 60 s on 32 vCPUs (AMD EPYC).", "Together these used 3.6 vCPU-hours."]}}